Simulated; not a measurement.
{"formula": "SrFeSn3", "space_group": "I4mm", "property": "Mössbauer parameters", "of": {"nucleus": "119Sn"}, "method": {"name": "r²SCAN", "program": "dft", "known_error": "In our tests its isomer shifts missed 27 measured ones by 0.12 mm/s on average, and its splittings were typically a quarter off, and too large for tin(II)."}, "notes": ["The parameters are for atoms at rest. Velocities are for the γ ray of 23.87 keV. The splitting has the sign of eQVzz, for the excited level's tabulated quadrupole moment Q of −132 mb (Stone, IAEA, INDC(NDS)-0833, 2021). A site's number counts its element's sites in the structure's order.", "The hyperfine field rests on the calculated magnetic order, leaves out its orbital and dipolar parts, and isn't given as a value. At Sb in Pd₂MnSb it was 15% too large (Phys. Rev. C 13, OSTI 7362589).", "The isomer shift is against CaSnO₃ or SnO₂, from the density at the nucleus by a straight line that is fitted to the measured shifts of 27 sites. How well it ranks similar crystals hasn't been tested.", "Spin–orbit coupling is left out, which can move the gradients at and beside Sn. In our tests it moved some heavy elements' by next to nothing, and Bi's in Bi₂Se₃ by over half.", "The gradients are those of the magnetic state, whose order, uneven filling of the orbitals or slight distortion can give a site a gradient or an asymmetry that the structure's symmetry forbids.", "Where the asymmetry is near 1, the signs and Vzz's axis say little.", "The remaining notes are on the crystal's structure and ground state.", "r²SCAN puts the magnetic metals Cr, Fe and Co too low in energy beside many of their compounds, so one that has been made can seem unstable, most of all where that element is among its competing phases. r²SCAN puts grey tin, the reference for Sn, about 0.1 eV per atom too far below white tin, the metal (against the real difference in Mehl et al., arXiv:2010.07168). So a metal's formation energy can be about 0.1 eV too high for each Sn atom, as our fit to measured intermetallics also finds, with a wide scatter. That changes its energy above the hull only where elemental Sn is a competing phase.", "r²SCAN can give a metal moments that are too large, or that the real one lacks, and can choose the wrong order."], "structure": {"cell": {"a": 4.85, "c": 10.99}, "sites": [["Sr", "2a", 0, 0, 0], ["Fe", "2a", 0, 0, 0.3302], ["Sn", "2a", 0, 0, 0.5597], ["Sn", "4b", 0, 0.5, 0.2453]], "relaxed_in": "r²SCAN", "starting_structure": "a calculated one from the Alexandria database"}, "values": {"sites": {"Sn1": {"isomer_shift_mm_per_s": 2.22, "quadrupole_splitting_mm_per_s": 0.6, "Vzz_1e21_V_per_m2": -7.22, "asymmetry": 0, "Vzz_axis": "along c (towards a neighbouring Fe)", "contact_hyperfine_field_T": null}, "Sn2": {"isomer_shift_mm_per_s": 2.23, "quadrupole_splitting_mm_per_s": -2.06, "Vzz_1e21_V_per_m2": 22.4, "asymmetry": 0.83, "Vzz_axis": "at right angles to c", "contact_hyperfine_field_T": null}}, "mean_isomer_shift_mm_per_s": 2.22}, "ground_state": {"method": "r²SCAN", "program": "dft", "energy_above_hull_meV_per_atom": 170, "magnetic_order": "ferromagnetic"}, "notes_on_the_results": {"notes": ["At Sn1 the calculation gives a contact hyperfine field of −14.5 T, counted as positive along the crystal's net spin moment.", "At Sn2 the calculation gives a contact hyperfine field of −11.0 T, counted as positive along the crystal's net spin moment.", "By Löwdin's projections, Sn1's valence shell holds 1.46 s and 2.78 p electrons, of which the p orbital along the axis of Vzz holds 0.93 electrons, and the two across it 0.93 each on average; Sn2's valence shell holds 1.49 s and 2.71 p electrons, of which the p orbital along the axis of Vzz holds 0.73 electrons, and the two across it 0.99 each on average. These counts move charge from anions to cations, so they compare only between sites with like neighbours, and to about 0.03 electron. In our tests such counts followed large changes of a gradient, but not always those of about 10%. In a few test crystals an s electron was worth about +3.6 mm/s of shift, and a p electron −0.4."]}, "run_times": {"this_property": ["r²SCAN single point with electric field gradients, 2 runs (5 atoms, spin-polarised): 60 s (1,600 k-points) and 80 s (3,200 k-points) on 16 vCPUs (Intel Xeon).", "r²SCAN single point (5 atoms, 784 k-points, spin-polarised): 42 s on 4 vCPUs (AMD EPYC).", "Together these used 40 vCPU-minutes."]}}